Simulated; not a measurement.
{"defect": "a dangling bond on Si, backed by two Si and one O", "passivant": "OH", "place": "0.6 Å into the Si from interface 1, the upper (001) face of Si under Al₂O₃", "stack": "Al₂O₃ on Si(001)", "series": ["one dangling bond's passivants (at H114, a dangling bond on Si, backed by two Si and one O) in a stack of Al₂O₃ on Si(001), by the passivant", "OH on the dangling bonds in a stack of Al₂O₃ on Si(001)"], "model": "The clean cell has 255 atoms and is 10.9 × 10.9 Å in the plane. It repeats 17 Å of Si and 15 Å of amorphous Al₂O₃, with no vacuum. The cell is a periodic stack of 17 Å of Si(001), at its own r²SCAN lattice in the plane, and 15 Å of amorphous Al₂O₃, of about 3.2 g/cm³. The channel's two faces have 24 Si–O and 4 Si–H bonds, and 2 Si–Si between their own atoms. The film has just enough oxygen to close every shell. The learned potentials NEP89 and PET-MAD melted the film and cooled it over about 110 ps, with restraints that kept the faces' chosen bonds, the layers and a small dipole, and kept it from crystallising. It was chosen from several such quenches for a clean gap and a weak field in the channel, in r²SCAN. r²SCAN made and undid 12 defects in it, to let it settle, and relaxed its atoms and its period. A real interface has many local structures, and this is only one model. The disorder of so small a cell leaves a built-in field of about 0.7 V/nm in the film, in HSE06, which shifts its levels with depth.", "method": "Plane-wave PAW DFT in our DFT code, with waves that fade out about a cutoff of 510 eV and end at 561, the one k-point (¼, ¼, ¼) and 0.01 eV of Gaussian smearing. The meta-GGA r²SCAN and the screened hybrid HSE06 each relaxed all the atoms, at a fixed lattice. The learned potential PET-MAD, which knows no charge, relaxed 12 starts of the bare defect and 50 with the passivant, and proposed their forms. Rough neutral single points, and then the relaxed states' orbitals, suggested which charges could be stable with the Fermi level between about -1.6 and 2.7 eV on HSE06's scale below. No charge past ±4 was tried, nor past ±2 in a cell that differs from the clean one only by an O atom or an added H. r²SCAN relaxed the likeliest forms, and any that were built by rule, with the charge +1, 0 or −1 when bare and 0 with the passivant. In each charge that the passivated one held, it also relaxed any new form among the lowest two that another learned potential found from those forms and 32 or more distortions. For the passivated defect that search had two rounds, whose starts and forms are counted together, repeats included. The second had more and other distortions, and handed up to twice as many forms to r²SCAN. HSE06 relaxed the lowest of them, and further starts. Each charge's lowest state was then solved again with a free spin and a search for lower electronic states. A charge counts only if it stays at the defect, and its periodic images are removed by this study's own solution of Komsa and Pasquarello's model for layered dielectrics. The single points are only of the charges that HSE06 holds. So small a cell can't show a shallow level. A layer's band edges are calculated apart, in the same functional on a k-mesh, and lined up by the potential at its inner atoms. They are the bulk material's, and lack a thin layer's confinement, though a monolayer's are those of the lone sheet. A crystal's have r²SCAN's shift from spin–orbit coupling, which nothing else has, and a glass's lie in the tails of its bands. No energy has vibrations or temperature.", "known_errors": "Against 10 measured activation energies of H₂'s reaction with dangling bonds and of the H's loss, with zero-point terms, HSE06 was 0.35 eV off on average (16% of their size). That missed our marks, but beat predicting no change between like cases. The others' mean misses were: HISS 0.36 eV (17%), r²SCAN 0.39 eV (18%). At the Si and Ge of a channel, its barriers counted from H₂ in the gas were on average 0.33 eV too low (21%), and its energies to free an H atom 0.48 eV too high (18%). Some of the measured barriers count from H₂ dissolved in the oxide, which could move that first error by 0.1 eV (6%) either way. Those are all in Si, SiGe, SiC or SiO₂, and no other material's, passivant's or step's energy was checked. r²SCAN's anharmonic X–H stretches were on average 2.6% from 12 measured ones, some of them on free surfaces. That failed our check, as it did no better between like cases than predicting no change. Against 10 measured levels of dangling bonds at Si and SiC under SiO₂, HSE06 was 0.58 eV off on average (28% of the gap). That failed our check, as it did no better between like cases than predicting no change. On Si its +1/0 levels were on average 0.31 eV too low (28%), and its 0/−1 levels 0.13 eV too high (12%). On SiC those of a C adatom over a second-layer C, which may not be the measured centre, were 2.01 eV too high (62%). Against 46 measured levels of main-group defects in bulk crystals, placed in the middle of such stacks' channels, HSE06 gave a value for 43, and was 0.13 eV off on average (7% of the gap). That missed our marks, but beat predicting no change between like cases. Against 24 measured levels of transition metals placed likewise, HSE06 was 0.18 eV off on average (13% of the gap). That passed our check. Against 9 measured levels in insulators, which are less surely assigned, HSE06 gave a value for 7, and was 0.54 eV off on average (8% of the insulator's calculated gap), mostly too low. That missed our marks, but beat predicting no change between like cases. Against 36 measured valence offsets at insulators, HSE06 was 0.73 eV off on average (36% of their size), mostly too low. That missed our marks, but beat predicting no change between like cases. HSE06's isotropic hyperfine couplings were a median of 22% from 9 measured ones. That missed our marks, but beat predicting no change between like cases. This stack's HSE06 barrier for holes from Si into amorphous Al₂O₃, as a mean over its interfaces, is 0.44 eV (14%) under the median of 4 laboratories' measurements, which span 0.8 eV. This stack's HSE06 barrier for electrons from the valence edge of Si into amorphous Al₂O₃, as a mean over its interfaces, is 0.74 eV (22%) under the median of 2 laboratories' measurements. A 4×4 k-mesh moved r²SCAN's formation energies of seven defects by up to 0.03 eV (about 1%) in a stack on Si that is 12 Å wide, and a Si vacancy's by 0.18 eV (about 5%) in one of 11 Å. The search for forms had one round unless the method says two, and it can miss a lower one, above all in a glass. After one round, a harder search put some charge over 0.1 eV lower in r²SCAN in 18 of 70 random defects, by 0.55 eV on average (19% of those formation energies) and up to 1.3. After two, a third round did so in 8 of 50 others, by 0.47 eV on average (23% of those formation energies) and up to 1.0. A state with fewer than two unpaired electrons had our DFT code's light search for lower electronic states, and its standard one lowered none of 180 such states. In 139 defects, VASP's r²SCAN levels on the same structures differed by 0.02 eV on average (0.8% of the first layer's HSE06 gap). In 73 cases drawn at random, a wider search from another seed found a passivated form over 0.1 eV lower in r²SCAN for 21, by up to 3.44 eV (74% of its binding energy). In 69 cases, VASP's r²SCAN binding energy on the same structures differed by 0.03 eV on average (0.5%).", "notes": ["The stack was built round an H atom at this site, so a larger passivant may have less room than one that was there as the insulator grew.", "In each charge the search preferred forms in which the passivant stays as a cap on that atom. One with other bonds can be lower.", "With the passivant: No other charge was run, as no form had an orbital at the defect that could take one in that range. This cell can't show a shallow level.", "With the passivant: The defect may have further levels in its own layer's wider gap, since a charge whose orbital lies in the bands of Si can't be kept on it here."], "conventions": "Edges, levels and orbitals count from each functional's own valence edge of Si, where that layer comes nearest to the bare defect. A built-in field makes that edge vary with depth, which moves any energy that changes the charge. A binding energy is what it takes to remove the passivant, and a reaction energy is negative where passivation gives energy off. An energy at an edge or at mid-gap has the Fermi level there in Si, and each defect in its lowest held charge. Atoms keep their numbers in the clean stack, added ones follow those, and z runs across the layers. Each near atom is at its periodic image nearest the defect, so a bond may cross the cell's edge. An IAO charge is an atom's charge in our DFT code's intrinsic atomic orbitals.", "band_edges_eV": {"HSE06": {"Si": {"valence": 0.0, "conduction": 1.13}, "amorphous Al₂O₃": {"valence": -2.19, "conduction": 3.25}}, "HISS": {"Si": {"valence": 0.0, "conduction": 1.41}, "amorphous Al₂O₃": {"valence": -2.62, "conduction": 3.89}}, "TASK": {"Si": {"valence": 0.0, "conduction": 1.0}, "amorphous Al₂O₃": {"valence": -1.85, "conduction": 4.27}}, "r²SCAN": {"Si": {"valence": 0.0, "conduction": 0.76}, "amorphous Al₂O₃": {"valence": -1.59, "conduction": 2.78}}, "G₀W₀ from HSE06, in the bulk crystal, on HSE06's scale, with no like correction to the defect's levels": {"known_error": "G₀W₀'s edges aren't shown to be better than the hybrids'. It has no vertex terms or vibrations, its gap of Si is 1.41 eV, or 26% over the 1.12 measured at room temperature, and a start from r²SCAN made seven crystals' gaps 6 to 15% narrower.", "Si": {"valence": -0.55, "conduction": 0.86}}}, "binding_energy_eV": {"against a free OH radical": {"with both in charge 0": {"HSE06": 4.92, "HISS": 5.05, "r²SCAN": 5.0}, "at the valence edge": {"HSE06": 4.34, "HISS": 4.38, "r²SCAN": 4.67}, "at mid-gap": {"HSE06": 4.9, "HISS": 5.05, "r²SCAN": 5.0}, "at the conduction edge": {"HSE06": 4.74, "HISS": 4.93, "r²SCAN": 4.91}}}, "reaction_energy_at_mid-gap_eV": {"exchanging atoms with O₂ molecules and H₂ molecules": {"HSE06": -4.51, "HISS": -4.82, "r²SCAN": -4.55}, "from H₂O, giving off 1/2 H₂": {"HSE06": -1.9, "HISS": -2.06, "r²SCAN": -2.07}}, "effect on the gap of Si": {"bare, it has a deep level in the gap; with the passivant, it is neutral across the gap": ["HSE06", "HISS", "r²SCAN"]}, "lowest_held_charges_as_the_Fermi_level_rises_through_that_gap": {"bare": {"HSE06": ["+1", "0", "−1"], "HISS": ["+1", "0", "−1"], "TASK": ["+1", "0", "−1"], "r²SCAN": ["+1", "0", "−1"]}, "passivated": {"HSE06": ["0"], "HISS": ["0"], "r²SCAN": ["0"]}}, "charge_transition_levels_eV": {"bare": {"+1/0": {"HSE06": 0.58, "HISS": 0.67, "TASK": 0.53, "r²SCAN": 0.33}, "0/−1": {"HSE06": 0.94, "HISS": 1.29, "TASK": 0.56, "r²SCAN": 0.66}}, "passivated": "No deep level was found."}, "agreement_of_the_functionals": {"spread_of_the_binding_energy_at_mid-gap": "0.15 eV, or 3% of HSE06's binding energy", "all_give_the_reaction_with_the_elements_one_sign": true, "all_give_one_effect_on_the_gap": true}, "bare_at_mid-gap_in_HSE06": [{"charge": "+1", "net_spin_moment_mu_B": 0, "atoms": [{"atom": "Si103", "bonds_angstrom": {"O106": 1.695, "O233": 1.805, "Si93": 2.407, "Si92": 2.445}, "bond_angles_degrees": [92.5, 100.1, 105.0, 108.9, 121.3, 126.6], "iao_charge": 0.97, "iao_charge_in_the_clean_stack": 0.66}, {"atom": "Al132", "bonds_angstrom": {"O164": 1.836, "O236": 1.847, "O198": 1.865, "O178": 1.933, "O186": 1.943}, "iao_charge": 1.31, "iao_charge_in_the_clean_stack": 1.29}, {"atom": "O201", "bonds_angstrom": {"Al254": 1.753, "Al148": 1.847}, "bond_angles_degrees": [99.2], "iao_charge": -0.89, "iao_charge_in_the_clean_stack": -0.88}], "new_bonds_angstrom": {"Si103–O233": 1.81, "O106–Al170": 2.11}, "broken_bonds_angstrom": {"Al132–O201": 2.49}, "largest_move_of_a_host_atom_angstrom": {"within 5 Å": 1.08, "beyond": 0.35}, "included_correction_for_periodic_images_eV": 0.05}], "passivated_in_HSE06": [{"charge": "0", "net_spin_moment_mu_B": 0, "atoms": [{"atom": "O256", "bonds_angstrom": {"H257": 0.99, "Si103": 1.621}, "bond_angles_degrees": [119.4], "iao_charge": -0.85}, {"atom": "H257", "bonds_angstrom": {"O256": 0.99}, "iao_charge": 0.38}, {"atom": "Si103", "bonds_angstrom": {"O256": 1.621, "O106": 1.664, "Si92": 2.31, "Si93": 2.336}, "bond_angles_degrees": [95.6, 105.0, 112.2, 114.3, 114.6, 115.4], "iao_charge": 1.06, "iao_charge_in_the_clean_stack": 0.66}], "new_bonds_angstrom": {"Si103–O256": 1.62, "O256–H257": 0.99}, "largest_move_of_a_host_atom_angstrom": {"within 5 Å": 0.14, "beyond": 0.14}, "included_correction_for_periodic_images_eV": -0.01, "near_atoms_angstrom": {"O256": [-0.47, -0.05, 0.06], "H257": [-0.18, -0.47, 0.91], "Si103": [0.65, 0.52, -0.97], "O106": [1.8, 1.5, -0.26], "O233": [0.31, -0.68, 2.35], "Si92": [-0.84, 1.62, -2.34], "Si93": [1.87, -1.2, -1.98], "Al170": [1.26, 0.71, 2.63], "O225": [0.43, 2.17, 2.17], "O238": [-2.57, -0.77, 2.22], "Al219": [-1.15, -0.98, 3.17], "O111": [-1.39, 3.3, 0.29], "Al137": [-1.27, 2.82, 1.94], "Si100": [-2.29, 2.74, -0.92], "O144": [2.91, 0.15, 2.38], "O105": [-3.42, 1.65, -0.4], "Si104": [2.94, 2.68, -0.49], "Al161": [2.73, -1.68, 2.65], "O183": [1.6, -3.1, 2.79], "Si87": [0.55, 3.07, -3.46], "Si88": [3.29, 0.18, -3.3]}}], "hydrogen's_vibrations_in_r²SCAN": {"charge": "0", "stretches_with_only_that_bond's_atoms_moving_per_cm": [{"bond": "O256–H257", "length_angstrom": 0.996, "with_H": {"harmonic": 3049, "anharmonic_fundamental": 2655}, "with_D": {"harmonic": 2220, "anharmonic_fundamental": 2014}}]}, "run_times": ["r²SCAN relaxation in our DFT code, 14 runs (254 to 255 atoms): 63 to 466 s each on 16 vCPUs (AMD EPYC, Intel Xeon).", "search of the defect's forms with the learned potential PET-MAD, 3 runs (254 to 256 atoms): 304 to 600 s each on 16 vCPUs (AMD EPYC, Intel Xeon).", "r²SCAN single point with a search for lower states in our DFT code, 4 runs (254 to 255 atoms): 108 to 407 s each on 16 vCPUs (AMD EPYC, Intel Xeon).", "r²SCAN rough single points on the proposed forms in our DFT code, 5 runs (254 to 256 atoms): 27 to 109 s each on 16 vCPUs (AMD EPYC, AMD EPYC 9755, Intel Xeon).", "HSE06 relaxation in our DFT code (255 atoms): 289 s on 16 vCPUs (AMD EPYC).", "HSE06 single point with a search for lower states in our DFT code (255 atoms): 433 s on 32 vCPUs (AMD EPYC).", "HSE06 relaxation in our DFT code, 4 runs (254 atoms): 14 to 25 s each on one H200.", "HSE06 single point with a search for lower states in our DFT code, 3 runs (254 atoms): 30 to 33 s each on one H200.", "HISS single point with a search for lower states in our DFT code, 3 runs (254 atoms): 49 to 76 s each on one H200.", "HISS single point with a search for lower states in our DFT code (255 atoms): 512 s on 32 vCPUs (AMD EPYC).", "TASK single point with a search for lower states in our DFT code, 4 runs (254 to 255 atoms): 87 to 258 s each on 16 vCPUs (AMD EPYC, Intel Xeon).", "r²SCAN relaxation in our DFT code, 5 runs (255 to 256 atoms): 11 to 13 s each on one H100.", "relaxations with a learned potential, and not DFT, 2 runs (256 atoms): 4 to 13 s each on one shared H100.", "r²SCAN single point with a search for lower states in our DFT code (256 atoms): 11 s on one H100.", "HSE06 relaxation in our DFT code (256 atoms): 18 s on one H100.", "HSE06 single point with a search for lower states in our DFT code (256 atoms): 32 s on one H100.", "HISS single point with a search for lower states in our DFT code (256 atoms): 48 s on one H100.", "r²SCAN displacements of hydrogen in our DFT code (256 atoms): 394 s on 16 vCPUs (AMD EPYC 9755)."]}